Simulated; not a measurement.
{"formula": "CuMg2AlSe4", "space_group": "I-42m", "property": "point defect", "of": {"defect": "Mg vacancy"}, "method": {"name": "HSE06 supercell at one k-point, with the atoms held where r²SCAN left them after a search in PBEsol, and corrected for its size", "program": "VASP 6.6.1, with our DFT code for the band gap and the permittivities, and pydefect 0.10.1 for the correction", "known_error": "This sort of defect wasn't checked systematically, but donors' levels deeper than 0.1 eV were 0.3 eV from measured ones on average, and anion vacancies' 0.5 eV."}, "notes": ["Charges from +4 to −2 were calculated, in a supercell of 48 atoms whose images lie 10.8 Å apart. There, at one mean-value k-point, away from Γ, VASP relaxed 25 defect structures with PBEsol, and then, with r²SCAN, the best at each charge that the defect held. A relaxation stops, often at its first step in the second functional, once it is predicted to gain under 4 meV more in the first or 8 meV in the second, and that gain is counted. One that runs out of steps may have up to 50 meV left. The size correction (after Kumagai and Oba) uses a static permittivity of 7.5 to 7.7 by axis.", "Each charge's spin was chosen at a k-point that splits degenerate levels, and in PBEsol unless another came close there, so a higher one may be the true one.", "The remaining notes are on the crystal's structure and ground state.", "r²SCAN puts Cu's and Ag's filled d levels too high, so such a compound's gap is typically 0.6 to 1.1 eV too narrow, and can close."], "caution": "Some of these results are doubtful; see the notes after them.", "structure": {"cell": {"a": 5.767, "c": 11.493}, "sites": [["Cu", "2a", 0, 0, 0], ["Mg", "4d", 0, 0.5, 0.25], ["Al", "2b", 0, 0, 0.5], ["Se", "8i", 0.2457, 0.2457, 0.3844]], "relaxed_in": "r²SCAN", "starting_structure": "a calculated one from the Alexandria database"}, "values": {"host_band_gap_eV": 2.72, "stable_charges": [0, -1, -2], "further_charges_may_be_stable": true, "transition_levels": [{"charges": "0/-1", "above_valence_band_eV": null, "below_conduction_band_eV": null}, {"charges": "-1/-2", "above_valence_band_eV": 1.12, "below_conduction_band_eV": 1.59}]}, "ground_state": {"method": "r²SCAN", "program": "our DFT code", "energy_above_hull_meV_per_atom": 18, "magnetic_order": "none"}, "notes_on_the_results": {"notes": ["VASP then ran HSE06 on four of the defect's structures and on the perfect cell, with the atoms held. Those are the states that were stable in r²SCAN or might become so, and the hybrid hasn't tested any other charge. The valence-band top is the perfect cell's highest level, moved by r²SCAN's step from its k-point to the true top, and the gap of 2.7 eV is HSE06's by our DFT code.", "A hybrid can put a charge's structures and spins in another order than r²SCAN does, and tends to favour bonds between anions. So any other one that r²SCAN had relaxed was to be repeated too, if by r²SCAN's differences of energy it would come within 0.2 eV of being stable in HSE06, within 0.5 eV at a charge that HSE06 hadn't yet run, or within 0.8 eV where it has more such bonds than r²SCAN's choice. None came so near.", "As the Fermi level rises through the gap, the defect's charge goes from 0 to −1, then −2. (−1/−2) lies 1.12 eV above the valence-band top and 1.59 eV below the conduction-band bottom. No positive state was found to be stable in the gap.", "At a charge of −2, its 4 nearest Se (at first 2.56 Å away) move about 0.1 Å inwards. At a charge of −1, with one unpaired electron and 62% of the atoms' spin on one Cu and one Se, its 4 nearest Se (at first 2.56 Å away) move about 0.1 Å inwards. At a charge of 0, with two unpaired electrons and 73% of the atoms' spin on four Cu and three Se, its 4 nearest Se (at first 2.56 Å away) move about 0.1 Å inwards.", "At a charge of 0 at least one starting structure didn't settle, or rearranged the whole cell, and is left out. At a charge of 0 or above, the vacancy's holes can bond the anions around it in many ways. So further starting structures brought those anions together, or moved one towards the empty site. The most promising new structures, if any, were also relaxed in r²SCAN, and count where it finds them clearly lower. A still lower one isn't ruled out.", "The study in r²SCAN has these doubts, which the hybrid hasn't tested. With the Fermi level at the conduction-band bottom, Cu on Mg's site and a distant vacancy of Cu together may cost less, so there this vacancy may turn into such a pair.", "HSE06 often makes so wide a gap too narrow, by a few tenths of an eV or, in the widest, by over 2 eV, so levels may lie further from one edge or both than is given, and one just inside the true gap may be missed.", "Separate calculations, on this crystal or similar ones, suggest that, at a charge of +4, +1, −1 or −2, the vacancy may have a lower structure than this search found, in which an atom of another element has left its own site for the empty one. So the values that this is estimated to change most aren't given, and others may be off by some tenths of an eV. The other values and notes are for the structures that were found, which may persist behind a barrier that wasn't calculated."]}, "run_times": {"this_property": ["Our DFT code, r²SCAN single point (8 atoms, 75 k-points): 10 s on 4 vCPUs (AMD EPYC).", "Our DFT code, HSE06 single point with band energies (8 atoms, 75 k-points, bands at 2 k-points): 40 s on 16 vCPUs (AMD EPYC).", "Our DFT code, r²SCAN single point with band energies (8 atoms, 5×5×5 k-mesh, bands at 4 k-points): 11 s on 4 vCPUs (AMD EPYC).", "Our DFT code, r²SCAN DFPT Γ-point phonons, permittivity and Born charges with their ground state (8 atoms, 75 k-points, further k-points of its own for the field's response): 34 s on 16 vCPUs (AMD EPYC).", "pydefect, finite-size charge corrections, 35 runs: 2 to 4 s each on 4 vCPUs, summing to 87 s.", "Its runs, timed or not, include those on the perfect crystal, and the semilocal search for the defect's structures."]}}